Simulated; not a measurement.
{"reaction": "[SbCl(OH)₃]⁻ + Cl⁻ + H⁺ ⇌ [SbCl₂(OH)₂]⁻ + H₂O", "what": "Exchange of hydroxide, oxide or water for Cl⁻, and a proton, to give Sb(III) with 2 × chloride, at a net charge of −1", "ligand": {"name": "chloride", "as_a_neutral_molecule": "HCl", "SMILES_without_its_movable_protons,_and_with_its_donors_numbered": "[Cl-:1]"}, "about": "An equilibrium in water at 25 °C and infinite dilution, of the sort that decides what wet etches, cleans and polishes dissolve and keep in solution. A complex here has one central atom, and is given in its lowest form found, with whatever number of bound waters that has. Ions and ligands are crossed to fill series, so many of these species would really precipitate, polymerise or react further, or form too slowly to be seen, and none of that is considered.", "series": ["Exchange of hydroxide, oxide or water for Cl⁻, and a proton, to give M(III) with 2 × chloride, at a net charge of −1", "Exchange of hydroxide, oxide or water for L, with a charge of −1, and a proton, to give Sb(III) with 2 × L, at a net charge of −1", "Exchange of hydroxide, oxide or water for Cl⁻, and a proton, to give Sb(III) with n × chloride, at a net charge of −1", "Exchange of hydroxide, oxide or water for Cl⁻, and a proton, to give Sb(III) with 2 × chloride, at a net charge of q"], "method": {"solvent": "There are two models of the water, both inside a continuum. The fuller one gives each solute 12 explicit outer waters, beyond any that are bound to its centre. The other has no outer waters. The continuum has no hydrogen bonds, and hydrates small or highly charged ions too weakly, so without outer waters a reaction that neutralises charge is often too favourable by many powers of ten.", "structures": "The learned potential OrbMol-v2, with a cheap continuum and corrections from DFT, searched the number of bound waters, the donors, the protons' places, the shape and the conformation. The lowest forms were then relaxed in B3LYP-D4 by PySCF, in C-PCM water with SMD's radii, with def2-SVP on H to F, def2-TZVP on heavier atoms (less the main groups' f functions), and diffuse functions on N, chalcogens and halogens. They were ranked by their free energy in ωB97M-V, the main method, less 8 kJ/mol for each bound water, which is our estimate of its gain from outer waters. The lowest was given outer waters, as were any close second and any likely form with one or two more bound waters, which may last only among outer ones. The lowest of those was then taken, by that method and the potential's vibrations, or by DFT's own where those were in doubt. It's used in every method. The model with no outer waters uses the form from which that cluster was begun, which needn't be its own lowest. Except under its clusters, a species is described below as it is with no outer waters.", "outer_waters": "The learned potential searched about 250 arrangements of the outer waters on that form, and B3LYP-D4 relaxed the whole of the likeliest cluster in which the solute keeps its protons and ligands. Its vibrations are from one-sided differences of DFT's forces, less the potential's estimate of their anharmonic error. A solute X has the chemical potential of X(H₂O)₁₂, less that of (H₂O)₁₂ at a twelfth of the liquid's concentration. One minimum so stands for the liquid's many arrangements. Bound waters may come off as it relaxes, which leaves more than 12 outer ones, and those further ones are subtracted at water's own chemical potential. The solute's conformation isn't searched again among the waters, so it may keep an inner hydrogen bond that they would really open. A free ligand, or an ion with only water's ligands, usually has the mean of two or three independent searches. Any CCSD(T) value with outer waters is ωB97M-V's, plus what CCSD(T) changes in the reaction without them, in which each proton is for this counted as H₃O⁺ less H₂O. There is none if a species has another form among the waters.", "free_energies": "All methods share the terms for nuclear motion: a rigid rotor with B3LYP-D4's unscaled harmonic vibrations, from differences of its forces, with Grimme's free-rotor entropy for modes under about 100 cm⁻¹. Small imaginary wavenumbers, which waters' nearly free turns often give, count as real. The terms include the spin's multiplicity and the symmetry number, which for a complex and its clusters is that of its donors on the nearest ideal polyhedron, halved if it's chiral and its ligand isn't. A linear complex has the whole molecule's, if that is larger. Other forms, conformers and orbital degeneracy aren't counted. Solutes are at 1 mol/L, and water is the pure liquid.", "energies": "Final energies are single points by PySCF, in the def2-TZVPD basis with density fitting, in SMD's continuum of water at 25 °C, with SMD18's radii for Br and I and at least 2 Å for each metal. Elements past Kr have def2's scalar-relativistic core potentials, and there is no other relativity, no spin–orbit coupling and no counterpoise correction. The second continuum is C-PCM, with 1.2 times the van der Waals radii (1.32 Å for H, and at least 2.4 Å for metals) and no surface tensions. The values in a vacuum are on the same structures. There most ions with two or more negative charges don't bind their last electrons, which only the basis holds in. CCSD(T) is a composite estimate of its basis limit in a vacuum, with ωB97M-V's solvation energy added: Hartree–Fock in quadruple zeta, MP2's correlation extrapolated from triple and quadruple zeta (both by PySCF), and Psi4's DLPNO-CCSD(T) less its local MP2 in triple zeta, with its normal cut-offs, but for a tight one on pairs and looser ones on triples. The bases are jun-cc-pV(n+d)Z for H, B to F and Al to Cl, cc-pwCVnZ for the d block, and aug-cc-pwCVnZ less its highest diffuse shell for the heavier p block, with core potentials from Cu on. The d block's outer cores and the heavier p block's d shells are correlated, and other cores are frozen. On 14 small reactions of ours, the local approximation was 0.014 eV (0.6% of their mean size) from canonical CCSD(T) on average, and at most 0.04 eV (3%), and bound every complex a little too weakly.", "water": "With outer waters, a water molecule's chemical potential is the step from (H₂O)₁₂ to (H₂O)₁₃, by the means of about 16 searches of each. Without them, it's that of one molecule in the continuum, at 55.34 mol/L.", "protons": "With outer waters, the proton's chemical potential is calculated, as the step from (H₂O)₁₂ to H⁺(H₂O)₁₂. Without them it isn't calculated: its hydration free energy is −1112.5 kJ/mol, which Tissandier and colleagues derived from measurements (as given by Kelly, Cramer and Truhlar, J. Phys. Chem. B 111, 408).", "properties": "Charges, spins and Wiberg's bond orders are of ωB97M-V's orbitals in SMD, in intrinsic atomic orbitals that are built on the free atoms' Hartree–Fock orbitals. The frontier levels are that calculation's too, where the lowest empty one is often a diffuse state, and the dipole is about the centre of mass.", "tests": "Of 464 species that were searched again with twice the starts, 13 came out over 14 kJ/mol lower with outer waters, which is 2.5 powers of ten in a constant, and 13 as much higher. The largest fall was 25 kJ/mol. Of 925 searches of outer waters on ions that had several, 1 ended over 25 kJ/mol above their middle one, or the lower of two. Such a stray is left out, but wouldn't be noticed in a complex with a ligand, which nearly always has only one. In 189 reactions with no outer waters, ωB97M-V/def2-QZVPPD was 2.9 kJ/mol from the main method on average (4.2% of their free energies' mean size). In 189 reactions with no outer waters, ωB97M-V by Psi4 was 0.9 kJ/mol from the main method on average (1.3% of their free energies' mean size).", "runs": "The runs below include those on rival forms, whose warnings needn't apply to the forms that are used."}, "results": [{"model": "with 12 outer waters", "equation": "[SbCl(OH)₃]⁻ + Cl⁻ + H⁺ ⇌ [SbCl₂(OH)₂]⁻ + H₂O", "known_error": "We found too few measured constants of this sort to check it. As a rough guide, this is the check of our binding constants. Against 553 binding constants that were measured, or follow from measured constants, ωB97M-V's values with 12 outer waters were 2.5 powers of ten off on average (50% of their mean size), with a mean error of +1.8.", "scatter": "Independent searches of one solute's outer waters scatter by about 6 kJ/mol, which here is a standard deviation of about 1.5 in the value.", "log₁₀ K of exchange": {"ωB97M-V": 1.9, "PBE0-D3(BJ)": 1.4, "r²SCAN-D4": 1.3, "CCSD(T)": 3.5}, "agreement": "The 4 methods agree in sign, and span 2.2, or 116% of ωB97M-V's value. They share the structures and the model of the water, whose errors aren't in that spread."}, {"model": "with no outer waters", "equation": "[SbCl(OH)₃]⁻ + Cl⁻ + H⁺ ⇌ [SbCl₂(OH)₂]⁻ + H₂O", "known_error": "We found too few measured constants of this sort to check it. As a rough guide, this is the check of our binding constants. Against 553 binding constants that were measured, or follow from measured constants, ωB97M-V's values with no outer waters were 9.3 powers of ten off on average (185% of their mean size), with a mean error of +9.3.", "log₁₀ K of exchange": {"ωB97M-V": 8.6, "PBE0-D3(BJ)": 12.8, "r²SCAN-D4": 11.5, "LC-ωPBE-D3(BJ)": 11.5, "CCSD(T)": 11.9}, "agreement": "The 5 methods agree in sign, and span 4.2, or 49% of ωB97M-V's value. They share the structures and the model of the water, whose errors aren't in that spread.", "in_another_continuum": {"ωB97M-V in C-PCM": 4.9}}], "free_energy's_parts_kJ_per_mol": {"ωB97M-V energy in a vacuum": -1464.5, "ωB97M-V SMD solvation": 256.8, "the protons' cited hydration": 1112.5, "B3LYP-D4 nuclear motion, with spin and symmetry": 46.2, "total with no outer waters": -49.0, "ωB97M-V change to the model with outer waters": 38.3, "total with 12 outer waters": -10.7}, "second_search": {"about": "The species were searched again, with twice the starts and other random numbers, and their outer waters once more. The record's other values are the first search's.", "equation": "[SbCl(OH)₃]⁻ + Cl⁻ + H⁺ ⇌ [SbCl₂(OH)₂]⁻ + H₂O", "ωB97M-V's log₁₀ K of exchange": {"with no outer waters": 8.6}, "ωB97M-V_free_energy_above_the_first_search's_form_with_no_outer_waters_kJ_per_mol": {"[SbCl(OH)₃]⁻": 0.0, "Cl⁻": 0.0, "[SbCl₂(OH)₂]⁻": -0.1}}, "species": [{"species": "[SbCl(OH)₃]⁻", "spin": "singlet", "coordination_number": 4, "shape": "seesaw", "opposite_each_other": ["Cl and OH"], "bonds_to_the_centre": [{"donor": "Cl", "B3LYP-D4_lengths_Å": [2.902], "ωB97M-V_bond_orders": [0.28]}, {"donor": "OH", "B3LYP-D4_lengths_Å": [2.036, 2.036, 2.051], "ωB97M-V_bond_orders": [0.66, 0.66, 0.63]}], "ωB97M-V_charges_e": {"Sb": 1.53, "Cl": -0.79, "OH, on average": -0.58}, "most_positive_proton": {"on": "O", "ωB97M-V_charge_e": 0.382, "B3LYP-D4_bond_length_Å": 0.973}, "ωB97M-V_levels_eV": {"highest filled": -9.028, "lowest empty": 0.942}, "ωB97M-V_dipole_D": 3.79, "ωB97M-V_SMD_solvation_energy_kJ_per_mol": -248.0, "CCSD_T1_diagnostic": 0.0151, "B3LYP-D4_zero_point_energy_kJ_per_mol": 102.0, "symmetry_number": 1, "searched": {"relaxations by the learned potential": 264, "constitutions ranked by DFT": 7, "forms that DFT began to relax": 8}, "its_clusters_with_outer_waters": [{"hydrogen_bonds_given_to_the_outer_waters": 3, "hydrogen_bonds_taken_from_them": 7, "ωB97M-V_charge_on_them_e": -0.33, "B3LYP-D4_bonds_to_the_centre_Å": {"Cl": [3.049], "OH": [2.016, 2.037, 2.056]}, "ωB97M-V_chemical_potential_less_that_with_no_outer_waters_kJ_per_mol": 6.0}]}, {"species": "Cl⁻", "spin": "singlet", "ωB97M-V_most_negative_donor's_charge_e": -1.0, "ωB97M-V_levels_eV": {"highest filled": -8.9, "lowest empty": 2.17}, "ωB97M-V_dipole_D": 0.0, "ωB97M-V_SMD_solvation_energy_kJ_per_mol": -269.7, "CCSD_T1_diagnostic": 0.0066, "B3LYP-D4_zero_point_energy_kJ_per_mol": 0.0, "symmetry_number": 1, "its_clusters_with_outer_waters": [{"hydrogen_bonds_given_to_the_outer_waters": 0, "hydrogen_bonds_taken_from_them": 4, "ωB97M-V_charge_on_them_e": -0.25, "ωB97M-V_chemical_potential_less_that_with_no_outer_waters_kJ_per_mol": -32.2}, {"hydrogen_bonds_given_to_the_outer_waters": 0, "hydrogen_bonds_taken_from_them": 4, "ωB97M-V_charge_on_them_e": -0.27, "ωB97M-V_chemical_potential_less_that_with_no_outer_waters_kJ_per_mol": -30.5}, {"hydrogen_bonds_given_to_the_outer_waters": 0, "hydrogen_bonds_taken_from_them": 4, "ωB97M-V_charge_on_them_e": -0.26, "ωB97M-V_chemical_potential_less_that_with_no_outer_waters_kJ_per_mol": -31.9}]}, {"species": "[SbCl₂(OH)₂]⁻", "spin": "singlet", "coordination_number": 4, "shape": "seesaw", "opposite_each_other": ["Cl and Cl"], "bonds_to_the_centre": [{"donor": "Cl", "B3LYP-D4_lengths_Å": [2.589, 2.702], "ωB97M-V_bond_orders": [0.53, 0.42]}, {"donor": "OH", "B3LYP-D4_lengths_Å": [2.032, 2.032], "ωB97M-V_bond_orders": [0.68, 0.68]}], "ωB97M-V_charges_e": {"Sb": 1.43, "Cl, on average": -0.66, "OH, on average": -0.56}, "most_positive_proton": {"on": "O", "ωB97M-V_charge_e": 0.386, "B3LYP-D4_bond_length_Å": 0.973}, "ωB97M-V_levels_eV": {"highest filled": -8.927, "lowest empty": 0.851}, "ωB97M-V_dipole_D": 4.57, "ωB97M-V_SMD_solvation_energy_kJ_per_mol": -230.0, "CCSD_T1_diagnostic": 0.0145, "B3LYP-D4_zero_point_energy_kJ_per_mol": 71.2, "symmetry_number": 2, "searched": {"relaxations by the learned potential": 264, "constitutions ranked by DFT": 11, "forms that DFT began to relax": 7}, "B3LYP-D4_harmonic_wavenumbers_cm⁻¹": "77 79 156 179 192 205 217 264 278 499 534 857 869 3748 3750", "B3LYP-D4_atoms_Å": "Sb 0.000 0.000 0.000; Cl -0.674 -2.497 0.116; Cl 1.158 2.422 0.311; O 0.001 -0.060 2.031; O 1.901 -0.682 -0.223; H 0.323 0.795 2.364; H 2.504 0.082 -0.228", "its_clusters_with_outer_waters": [{"hydrogen_bonds_given_to_the_outer_waters": 2, "hydrogen_bonds_taken_from_them": 6, "ωB97M-V_charge_on_them_e": -0.21, "B3LYP-D4_bonds_to_the_centre_Å": {"Cl": [2.64, 2.786], "OH": [1.998, 2.024]}, "ωB97M-V_chemical_potential_less_that_with_no_outer_waters_kJ_per_mol": 10.8}], "the_first_cluster's_B3LYP-D4_atoms_Å": "Sb 0.000 0.000 0.000; Cl -0.439 -2.746 -0.164; Cl 0.423 2.605 0.071; O 0.096 -0.121 1.992; O 1.993 -0.310 -0.168; H 0.808 0.459 2.382; H 2.253 -0.339 -1.127; O 2.320 2.497 -2.619; H 3.174 2.735 -2.180; H 1.668 2.554 -1.893; O 1.662 -2.787 -2.636; H 1.024 -2.796 -1.893; H 1.891 -1.840 -2.756; O 2.119 1.306 3.154; H 2.698 1.518 2.390; H 2.565 0.528 3.560; O 1.516 -4.024 2.015; H 0.919 -3.796 1.274; H 1.182 -3.448 2.746; O 3.794 1.413 0.869; H 4.521 0.842 1.163; H 3.132 0.791 0.464; O 4.659 2.940 -1.240; H 4.393 2.425 -0.437; H 4.775 3.851 -0.929; O 4.162 -3.521 -1.752; H 4.503 -4.196 -2.358; H 3.241 -3.337 -2.065; O 5.257 -1.017 -2.100; H 4.959 -1.954 -1.984; H 5.934 -1.051 -2.792; O 2.723 -0.215 -2.799; H 2.590 0.765 -2.828; H 3.686 -0.372 -2.650; O 3.436 -2.076 1.406; H 2.831 -2.838 1.558; H 2.915 -1.466 0.835; O 3.266 -1.087 3.922; H 3.440 -1.442 3.008; H 4.070 -1.249 4.437; O 0.648 -2.124 3.840; H 1.544 -1.806 4.078; H 0.354 -1.473 3.160"}], "run_times": ["a search by a learned potential (OrbMol-v2, with a cheap continuum), with single points by B3LYP-D4 in C-PCM water in PySCF, 3 runs (3 to 10 atoms): 18 to 54 s each on 8 vCPUs (AMD EPYC, Intel Xeon).", "relaxation of the likeliest forms by B3LYP-D4 in C-PCM water, in PySCF, 3 runs (3 to 8 atoms): 17 to 131 s each on 4 vCPUs (AMD EPYC).", "a search by a learned potential (OrbMol-v2, with a cheap continuum), with single points and forces by B3LYP-D4 in C-PCM water in PySCF, 2 runs (10 to 11 atoms): 67 to 123 s each on 8 vCPUs (AMD EPYC, Intel Xeon).", "relaxation of the likeliest forms by B3LYP-D4 in C-PCM water, in PySCF, 6 runs (10 to 11 atoms): 74 to 267 s each on 8 vCPUs (AMD EPYC, Intel Xeon).", "vibrations by B3LYP-D4 in C-PCM water, in PySCF, 6 runs (3 to 10 atoms): 5 to 246 s each on 4 vCPUs (AMD EPYC, Intel Xeon).", "def2-TZVPD single points in PySCF, in four functionals in SMD water, and in ωB97M-V also in C-PCM and a vacuum, 14 runs (1 to 10 atoms): 9 to 138 s each on 4 vCPUs (AMD EPYC, Intel Xeon).", "a search for forms with more bound waters by a learned potential (OrbMol-v2, with a cheap continuum), with single points by B3LYP-D4 in C-PCM water in PySCF, 4 runs (10 to 11 atoms): 23 to 32 s each on 8 vCPUs (AMD EPYC).", "a search of outer waters by a learned potential (OrbMol-v2, with a cheap continuum), 8 runs (37 to 44 atoms): 342 to 837 s each on 32 vCPUs (AMD EPYC, Intel Xeon).", "relaxation with outer waters by B3LYP-D4 in C-PCM water, in PySCF, 8 runs (37 to 44 atoms): 214 to 858 s each on 16 vCPUs (AMD EPYC, Intel Xeon).", "vibrations with outer waters by B3LYP-D4 in C-PCM water, in PySCF, 7 runs (37 to 44 atoms): 642 to 2,181 s each on 32 vCPUs (AMD EPYC).", "def2-TZVPD single points in PySCF, in three functionals in SMD water, 3 runs (43 to 44 atoms): 634 to 762 s each on 16 vCPUs (AMD EPYC, Intel Xeon).", "single point by B3LYP-D4 in C-PCM water, in PySCF (1 atoms): 11 s on 4 vCPUs (AMD EPYC).", "def2-TZVPD single points in PySCF, in three functionals in SMD water, 4 runs (37 atoms): 501 to 639 s each on 8 vCPUs (AMD EPYC, Intel Xeon).", "a search by a learned potential (OrbMol-v2, with a cheap continuum), with single points by B3LYP-D4 in C-PCM water in PySCF, 2 runs (8 to 10 atoms): 45 to 56 s each on 16 vCPUs (AMD EPYC, Intel Xeon).", "a search by a learned potential (OrbMol-v2, with a cheap continuum), with single points and forces by B3LYP-D4 in C-PCM water in PySCF, 2 runs (10 to 11 atoms): 105 to 108 s each on 16 vCPUs (AMD EPYC, Intel Xeon)."]}